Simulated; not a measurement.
{"formula": "ZrNiAl2", "space_group": "Cmcm", "property": "Bader charges", "method": {"name": "r²SCAN, with Bader's analysis of the density", "program": "our DFT code", "known_error": "In our tests on over 100 crystals, our DFT code's and VASP's mean charges of an element differed by 0.01 e in the median, and by about 0.3 e at most, in perchlorates, where our DFT code's match a calculation with all the electrons."}, "notes": ["A Bader charge is not an oxidation state: in a salt it's usually smaller, and in an alloy it also counts how the atoms share the space.", "Our own script averages the atoms' charges, and gives any maximum of the density on a bond between two like atoms of a non-metal or metalloid to those atoms.", "Electrons between the atoms, as in an electride, count as an atom's unless the density has a maximum there."], "values": {"mean_charges_e": {"Zr": 1.37, "Ni": -3.13, "Al": 0.88}, "mean_basin_volumes_Å3": {"Zr": 15.3, "Ni": 24.6, "Al": 11.3}}, "structure": {"cell": {"a": 4.047, "b": 9.565, "c": 6.463}, "sites": [["Zr", "4c", 0, 0.0672, 0.25], ["Ni", "4c", 0, 0.792, 0.25], ["Al", "8f", 0, 0.3576, 0.0498]], "relaxed_in": "r²SCAN", "starting_structure": "a calculated one from the Open Quantum Materials Database"}, "ground_state": {"method": "r²SCAN", "program": "our DFT code", "energy_above_hull_meV_per_atom": 5, "magnetic_order": "none"}, "run_times": {"this_property": ["Our DFT code, r²SCAN single point with Bader charges (8 atoms, 800 k-points): 35 s on 4 vCPUs (AMD EPYC)."]}}